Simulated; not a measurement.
{"formula": "Sc6Co5Ru", "space_group": "Immm", "property": "orbital make-up of the electronic states", "method": {"name": "r²SCAN, with Löwdin's projections of the states", "program": "our DFT code", "known_error": "In our tests on 61 crystals, our DFT code and VASP agreed within 0.05 eV on a centre and 1 point on a share nine times in ten, but another choice of orbitals often changes a share by 10 to 60% of itself, and typically moves a centre by 0.1 eV, or by 0.3 for an early metal's d and 0.7 for a metal's p."}, "notes": ["Our DFT code projects the states on free atoms' orbitals, made orthogonal by Löwdin's method, and our own script averages over energy, so counts and shares are approximate.", "A shell's centre is the mean energy of the middle 80% of its filled states, over all its element's atoms, and its marks are the means around their 10% and 90% points. Its count includes its share of the bonds, so a formally empty shell has one too.", "Energies are from the Fermi level, and states are counted down to −12 eV, or −17 for Sc 3d. A shell may have gaps between its marks, so its centre is a mean and needn't be a level. Weight in a distant band can pull a mark far out, and the centre too.", "Densities of states are of both spins, and are converged to about 5%, except beside narrow peaks and in dips. Those at the Fermi level are averaged over about 0.1 eV, so beside a steep edge they take in its tail.", "The rest of the states lies in shells that aren't named, such as most elements' outer s, or in no orbital, as between the atoms. Most metals' empty p shells aren't projected on, so their neighbours' counts and shares take in part of that weight.", "The d shell of Sc is wide enough to take in part of the neighbours' states, so its weight in the filled states and at the Fermi level can be too high.", "The remaining notes are on the crystal's structure and ground state.", "r²SCAN puts the magnetic metals Cr, Fe and Co too low in energy beside many of their compounds, so one that has been made can seem unstable, most of all where that element is among its competing phases.", "r²SCAN can give a metal moments that are too large, or that the real one lacks, and can choose the wrong order."], "caution": "The crystal's structure or ground state is in some doubt; see the notes after the results.", "values": {"filled_shells": {"Sc 3d": {"electrons_per_atom": 2.0, "centre_eV": -1.64, "lower_mark_eV": -3.2, "upper_mark_eV": -0.5}, "Co 3d": {"electrons_per_atom": 7.9, "centre_eV": -1.55, "lower_mark_eV": -2.7, "upper_mark_eV": -0.7}, "Ru 4d": {"electrons_per_atom": 7.6, "centre_eV": -1.84, "lower_mark_eV": -3.0, "upper_mark_eV": -0.7}}, "states_at_the_fermi_level_per_eV_per_atom": 0.26, "mean_states_per_eV_per_atom_in_ranges_from_the_fermi_level": {"−1.5 to 0 eV": 1.69, "−0.3 to 0 eV": 0.41, "0 to 0.3 eV": 0.23, "0 to 1.5 eV": 0.44}, "shares_at_the_fermi_level_percent": {"Sc 3d": 36, "Co 3d": 27, "Ru 4d": 5, "the rest": 32}, "states_at_the_fermi_level_per_eV_per_atom_of_its_element": {"Sc 3d": 0.18, "Co 3d": 0.17, "Ru 4d": 0.17}}, "structure": {"cell": {"a": 4.441, "b": 6.33, "c": 13.337}, "sites": [["Sc", "4g", 0, 0.2496, 0], ["Sc", "8l", 0, 0.25, 0.3333], ["Co", "2b", 0, 0.5, 0.5], ["Co", "4i", 0, 0, 0.167], ["Co", "4j", 0.5, 0, 0.3328], ["Ru", "2c", 0.5, 0.5, 0]], "relaxed_in": "r²SCAN", "starting_structure": "a calculated one from the Alexandria database"}, "ground_state": {"method": "r²SCAN", "program": "our DFT code", "energy_above_hull_meV_per_atom": 10, "magnetic_order": "antiferromagnetic"}, "notes_on_the_results": {"notes": ["Within 1.5 eV of the Fermi level the density of states, per eV and atom and averaged over about 0.1 eV, is highest (2.48) at −1.00 eV. It stays above half of that from −2.93 to −0.43 eV, which reaches beyond those 1.5 eV. Within 1.5 eV of the Fermi level it is lowest (0.22) at +0.15 eV.", "The remaining notes are on the crystal's structure and ground state.", "In its magnetic order, a distortion strains the crystal by up to 1.2% and shifts atoms by up to 0.02 Å, which is averaged out in the structure that is given."]}, "run_times": {"this_property": ["Our DFT code, r²SCAN single point with density of states (24 atoms, 180 k-points, 1,152-point k-mesh for the density of states, spin-polarised): 3.1 min on 16 vCPUs (AMD EPYC)."]}}